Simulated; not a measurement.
{"formula": "Mg5RhIn2", "space_group": "I4/mmm", "property": "optical response and colour of a metal", "method": {"name": "r²SCAN", "program": "dft", "known_error": "In our tests on 21 metals, its reflectance near 633 nm missed the measured one by 4 percentage points in the median, but by 19 to 28 in copper, TiN and AuAl₂, and in an earlier test by 38 in VN."}, "notes": ["The spectrum is that of independent particles, without local fields or spin–orbit coupling. The free electrons' damping isn't calculated, but taken as 0.1 eV. The transitions between bands are smeared by 0.1 eV, and their lifetimes, which would smooth peaks and dips, are left out.", "A reflectance is a flat surface's at normal incidence, and the colour is that of its mirror reflection in daylight. They and ε are means over polarisations. The film is free-standing and has that mean ε, and the sunlight is AM1.5G. The sphere is far smaller than the wavelength, and a value for a range is a mean over photon energy. The dip is the lowest clear local minimum from 390 to 750 nm, and its place is only rough.", "The lowest plasmon is taken as the first energy at which ε₁ rises through zero with an ε₂ under 2, or under 5 if that zero is sharp. The strongest peak of energy loss can lie far higher. Over 8 eV ε₁ often grazes zero, so the plasmon can be many eV wide, and another zero could have counted. Its energy hasn't been tested against measurement."], "structure": {"cell": {"a": 4.404, "c": 16.411}, "sites": [["Mg", "2a", 0, 0, 0], ["Mg", "8g", 0, 0.5, 0.1113], ["Rh", "2b", 0, 0, 0.5], ["In", "4e", 0, 0, 0.2471]], "relaxed_in": "r²SCAN", "starting_structure": "a calculated one from the Alexandria database"}, "values": {"unscreened_plasma_energy_of_free_electrons_eV": 6.42, "least_unscreened_plasma_energy_over_polarisations_eV": 6.2, "polarisation_of_plasmon_and_onset": "none, as they are those of the mean ε", "lowest_plasmon_eV": 12.44, "interband_onset_eV": null, "reflectance_percent": {"450 nm": 68, "550 nm": 69, "633 nm": 75, "650 nm": 76}, "permittivity_at_633_nm": {"ε1": -17, "ε2": 16}, "dip_in_reflectance": {"wavelength_nm": 460, "reflectance_percent": 68}, "interband_ε2": {"0.5 eV": 122, "0.75 eV": 72, "1 eV": 42, "1.25 eV": 31, "1.5 eV": 34, "2 eV": 15, "3 eV": 10, "5 eV": 2.7}, "plasmonic_quality_−ε1/ε2_at_633_nm": 1.1, "colour_CIELAB": {"L*": 87, "a*": 2, "b*": 1, "C*": 2}, "sunlight_absorbed_by_an_opaque_piece_percent": 23, "daylight_through_a_10_nm_film_percent": 22, "width_of_hyperbolic_range_eV": 0.0, "absorption_of_a_small_sphere_in_water_um2_per_um3": {"400 to 700 nm": 13, "700 to 1350 nm": 2.6}, "mean_interband_ε2_from_800_to_2500_nm": 53}, "ground_state": {"method": "r²SCAN", "program": "dft", "energy_above_hull_meV_per_atom": 90, "magnetic_order": "none"}, "notes_on_the_results": {"notes": ["The free electrons' plasma energy is 6.42 eV (6.5 across c and 6.2 along c). With the transitions between bands, the lowest plasmon lies at 12.44 eV, where the mean ε₁ rises through zero and ε₂, with the free electrons' part, is 0.34.", "The mean ε₂ of the transitions between bands is already over 1 at 0.3 eV, the lowest energy that is looked at, so no onset is given. A clear window, in which it stays under 1 just above the plasmon, is looked for only where the plasmon lies under 5 eV.", "At 633 nm, depending on the polarisation, it reflects 77% across c and 69% along c, a contrast of 8 points.", "The absorption of a small sphere of it in water has no strong, clear peak between 0.5 and 5 eV, but rises to 156 μm² per μm³ by 5 eV. The sphere's plasmon needs ε₁ near −3.5 and a small ε₂."]}, "run_times": {"this_property": ["r²SCAN single point with independent-particle optics (8 atoms, 400 k-points, 200-point k-mesh for the optics, 101 bands, k·p interpolation between the k-points): 26 s on 4 vCPUs (AMD EPYC)."]}}